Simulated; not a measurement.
{"formula": "C5H8ClN3", "space_group": "C2/m", "property": "electronic permittivity and Born charges", "method": {"name": "HSE06 perturbation theory, with the ions held, on the structure from r²SCAN+rVV10", "program": "dft", "known_error": "In our tests of HSE06 on 19 crystals without moments, the electronic permittivity was typically 2% from the measured one, and at worst 35% too low, but no tested crystal was molecular or hydrogen-bonded."}, "notes": ["The indices and the reflectance, at normal incidence, hold well below the gap and above the vibrations, and the polarisability is by Clausius and Mossotti's relation. A single permittivity is a mean over directions, and the single index and the reflectance follow from the mean electronic permittivity. The principal indices are listed lowest first, and the birefringence is their spread.", "Tensors have x along a and y in the plane of a and b, and a Born tensor is that of the atom at its site's listed position, with a row for each direction of the field. An element's sites are numbered in the structure's order.", "The structure's stability wasn't tested in HSE06.", "The remaining notes are on the crystal's structure and ground state.", "In a crystal of molecules, the gap in r²SCAN+rVV10 was typically 35 to 45% narrower than by G₀W₀ in our tests."], "structure": {"cell": {"a": 10.729, "b": 9.035, "c": 6.634, "beta": 96.8}, "sites": [["C", "4i", 0.2082, 0, 0.349], ["C", "8j", 0.0171, 0.1326, 0.2577], ["C", "8j", 0.1458, 0.1339, 0.3191], ["H", "4i", 0.1398, 0, 0.8083], ["H", "4i", 0.3083, 0, 0.3968], ["H", "8j", 0.0032, 0.3498, 0.7986], ["H", "8j", 0.1374, 0.2501, 0.857], ["H", "8j", 0.1927, 0.2396, 0.3398], ["N", "4i", 0.0429, 0, 0.7687], ["N", "8j", 0.0523, 0.2566, 0.7736], ["Cl", "4i", 0.331, 0, 0.8763]], "relaxed_in": "r²SCAN+rVV10", "starting_structure": "a measured one from the Crystallography Open Database"}, "values": {"electronic_permittivity": 2.89, "refractive_index": 1.7, "principal_refractive_indices": [1.499, 1.767, 1.82], "birefringence": 0.321, "reflectance_below_the_gap": 0.067, "electronic_polarisability_Å3_per_formula_unit": 14.7, "electronic_permittivity_tensor": [[3.07, 0, 0.22], [0, 3.31, 0], [0.22, 0, 2.3]], "born_charges_e": [{"site": "C1", "mean": 0.63, "tensor": [[0.37, 0, 0.11], [0, 1.43, 0], [0.12, 0, 0.09]]}, {"site": "C2", "mean": 1.15, "tensor": [[1.34, -0.56, 0.29], [-1.3, 1.67, -0.4], [0.32, -0.24, 0.44]]}, {"site": "C3", "mean": -0.67, "tensor": [[-0.84, 0.1, -0.15], [1.11, -0.77, 0.45], [-0.15, 0.08, -0.41]]}, {"site": "H1", "mean": 0.65, "tensor": [[1.5, 0, 0.3], [0, 0.07, 0], [0.26, 0, 0.39]]}, {"site": "H2", "mean": 0.14, "tensor": [[0.01, 0, -0.06], [0, 0.25, 0], [-0.05, 0, 0.17]]}, {"site": "H3", "mean": 0.52, "tensor": [[0.48, -0.21, -0.14], [-0.33, 0.77, -0.06], [-0.06, 0.1, 0.3]]}, {"site": "H4", "mean": 0.41, "tensor": [[0.53, 0.1, -0.15], [0.26, 0.34, -0.06], [-0.01, 0.05, 0.36]]}, {"site": "H5", "mean": 0.17, "tensor": [[0.14, 0.03, -0.01], [0.07, 0.13, -0.05], [-0.01, -0.04, 0.24]]}, {"site": "N1", "mean": -0.83, "tensor": [[-1.13, 0, -0.27], [0, -1.01, 0], [-0.22, 0, -0.35]]}, {"site": "N2", "mean": -1.2, "tensor": [[-1.18, -0.69, 0.18], [-0.9, -1.82, -0.01], [-0.09, -0.32, -0.6]]}, {"site": "Cl", "mean": -1.35, "tensor": [[-1.7, 0, -0.09], [0, -1.4, 0], [-0.11, 0, -0.96]]}]}, "ground_state": {"method": "r²SCAN+rVV10", "program": "dft", "energy_above_hull_meV_per_atom": 117, "magnetic_order": "none"}, "run_times": {"this_property": ["HSE06 single point (34 atoms, 8 k-points): 9 s on 16 vCPUs (AMD EPYC).", "HSE06 DFPT permittivity and Born charges with their ground state (34 atoms, 8 k-points, further k-points of its own for the field's response): 82 s on 16 vCPUs (AMD EPYC).", "Together these used 24 vCPU-minutes."]}}